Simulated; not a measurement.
{"series": "Knocking Mo, kicked with any ligands of its own, off bare Mo(100), along the normal, after a modification (added N)", "what_changes": "the coverage, and with it the site", "about": "These values are gathered from the members' own records, and the series may have further members that aren't given here. A pair of members is compared in the methods that have both. The methods disagree on it if two put it in opposite orders, each by more than any stated margin, and it's otherwise too close to tell if one is within that margin. Signs are counted likewise. A percentage is null where the mean size is within the margin. Agreement between methods doesn't show that they're right.", "quantities": [{"quantity": "the least kick that takes it off, in eV", "methods_and_checks": ["Molecular dynamics in r²SCAN in VASP, on few k-points, with each threshold found to within 3%. Where surfaces are compared, each has one site, chosen for its few bonds to the host, and beside a foreign atom if any is. It needn't be the easiest site. A group's atoms all get the same velocity, and the threshold for a recoil of just one of them could be quite different. A sample was searched again in other functionals. Three thresholds in r²SCAN were checked against electron-beam damage. A threshold's largest part is the energy to free an atom, which was checked by 24 elements' cohesive energies, without zero-point or spin–orbit terms. In r²SCAN those are a mean of 0.36 eV (6%) off, and the differences between elements 0.51 eV (25%), of which 94% have the right sign. The three thresholds meet the marks that were set beforehand, but those differences miss theirs, of 20%, so a comparison between elemental solids is rough."], "members": [{"member": "none: Mo from atom 48, with 9 bonds to Mo", "r²SCAN": 6.59}, {"member": "1 in the cell, or 1.3 per nm²: Mo from atom 48, with 10 bonds to Mo and N", "note": "Its own record lists doubts.", "r²SCAN": 6.62}, {"member": "2 in the cell, or 2.5 per nm²: Mo from atom 50, with 11 bonds to Mo and N", "note": "Its own record lists doubts.", "r²SCAN": 6.61}, {"member": "4 in the cell, or 5.1 per nm²: Mo from atom 48, with 11 bonds to Mo and N", "r²SCAN": 7.39}, {"member": "6 in the cell, or 7.6 per nm²: Mo from atom 50, with 13 bonds to Mo and N", "r²SCAN": 7.65}, {"member": "8 in the cell, or 10.1 per nm²: Mo from atom 32, with 13 bonds to Mo and N", "note": "Its own record lists doubts.", "r²SCAN": 7.4}]}, {"quantity": "the frozen removal energy, in eV", "methods_and_checks": ["In VASP, on few k-points. The energy to take the kicked atoms far away with every atom frozen, theirs and the slab's, as single points on the r²SCAN structure. The slab and the free atoms are each neutral, and each the lowest that a few starting spins led to. The other methods start from r²SCAN's electronic states, and only rVV10 has long-range dispersion. Nothing relaxes, so it's more than a desorption energy. It can't be measured."], "members": [{"member": "none: Mo from atom 48, with 9 bonds to Mo", "r²SCAN": 6.38, "r²SCAN+rVV10": 6.76, "PBEsol": 7.97, "RPBE": 6.24}, {"member": "1 in the cell, or 1.3 per nm²: Mo from atom 48, with 10 bonds to Mo and N", "note": "Its own record lists doubts.", "r²SCAN": 6.51, "r²SCAN+rVV10": 6.9, "PBEsol": 8.17, "RPBE": 6.3}, {"member": "2 in the cell, or 2.5 per nm²: Mo from atom 50, with 11 bonds to Mo and N", "note": "Its own record lists doubts.", "r²SCAN": 6.83, "r²SCAN+rVV10": 7.23, "PBEsol": 8.48, "RPBE": 6.56}, {"member": "4 in the cell, or 5.1 per nm²: Mo from atom 48, with 11 bonds to Mo and N", "r²SCAN": 7.63, "r²SCAN+rVV10": 8.03, "PBEsol": 9.21, "RPBE": 7.31}, {"member": "6 in the cell, or 7.6 per nm²: Mo from atom 50, with 13 bonds to Mo and N", "r²SCAN": 7.53, "r²SCAN+rVV10": 7.93, "PBEsol": 9.23, "RPBE": 7.12}, {"member": "8 in the cell, or 10.1 per nm²: Mo from atom 32, with 13 bonds to Mo and N", "note": "Its own record lists doubts.", "r²SCAN": 7.6, "r²SCAN+rVV10": 8.02, "PBEsol": 9.31, "RPBE": 7.22}], "agreement": {"margin": 0.1, "all methods": {"on_each_member's_sign": {"agree": 6, "disagree": 0}, "on_each_pair's_order": {"agree": 11, "disagree": 0, "too_close_to_tell": 4}}, "r²SCAN+rVV10 against r²SCAN": {"on_each_member's_sign": {"agree": 6, "disagree": 0}, "on_each_pair's_order": {"agree": 12, "disagree": 0, "too_close_to_tell": 3}, "mean_difference": 0.398, "mean_absolute_difference_as_percent_of_the_mean_size": 5.6, "mean_absolute_difference_in_changes_between_members_as_percent_of_their_mean_size": 2.3}, "PBEsol against r²SCAN": {"on_each_member's_sign": {"agree": 6, "disagree": 0}, "on_each_pair's_order": {"agree": 12, "disagree": 0, "too_close_to_tell": 3}, "mean_difference": 1.65, "mean_absolute_difference_as_percent_of_the_mean_size": 23.3, "mean_absolute_difference_in_changes_between_members_as_percent_of_their_mean_size": 9.7}, "RPBE against r²SCAN": {"on_each_member's_sign": {"agree": 6, "disagree": 0}, "on_each_pair's_order": {"agree": 11, "disagree": 0, "too_close_to_tell": 4}, "mean_difference": -0.288, "mean_absolute_difference_as_percent_of_the_mean_size": 4.1, "mean_absolute_difference_in_changes_between_members_as_percent_of_their_mean_size": 18.7}}}]}